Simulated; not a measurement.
{"formula": "CoGaCr2O6", "space_group": "R3", "property": "band gap", "method": {"name": "HSE06, without phonons or spin–orbit coupling", "program": "dft", "known_error": "In our tests on 44 magnetic insulators of 3d metals, HSE06 missed the measured gap, mostly an edge of absorption, by 0.7 eV on average, and was usually too wide."}, "notes": ["The least direct gap is taken within one spin.", "If this gap lies between the filled and the empty d levels of Co, HSE06 may overstate it, since in pyrite it sets such levels over 1 eV farther apart than GW does (Zhang and Jiang, 2021, Front. Chem. 9, 747972).", "HSE06's band edges were sought on its k-mesh, at points where the ground state's bands lie at or near their edges, and where its own levels pointed to a narrower gap. So a place that symmetry doesn't fix is usually taken from those bands, and is only rough.", "Excitations within a partly filled d shell can absorb light far below this gap.", "Coordinates of k are in the reciprocal axes of the conventional cell.", "The remaining notes are on the crystal's structure and ground state.", "r²SCAN+U can choose the wrong magnetic order, or give one to a crystal that really has none."], "structure": {"cell": {"a": 4.944, "c": 13.394}, "sites": [["Co", "3a", 0, 0, 0], ["Ga", "3a", 0, 0, 0.4888], ["Cr", "3a", 0, 0, 0.1971], ["Cr", "3a", 0, 0, 0.6915], ["O", "9b", 0.0027, 0.3011, 0.0947], ["O", "9b", 0.0098, 0.6978, 0.5961]], "relaxed_in": "r²SCAN+U (U = 2.3 eV on Co and 1 eV on Cr)", "starting_structure": "a calculated one from the Alexandria database"}, "values": {"band_gap_eV": 3.51, "gap_type": "indirect", "valence_top_at": "near k = (0.21, 0.14, 0.21)", "conduction_bottom_at": "zone-boundary point k = (0, 0.5, 1)", "least_direct_gap_eV": 3.6, "least_direct_gap_at": "zone-boundary point k = (0, 0.5, 1)", "sizes_of_the_largest_moments_within_atomic_spheres_μB": {"Cr": 2.48}}, "ground_state": {"method": "r²SCAN+U", "program": "dft", "energy_above_hull_meV_per_atom": 58, "band_gap_eV": 1.99, "magnetic_order": "ferromagnetic"}, "notes_on_the_results": {"notes": ["Both edges belong to the majority spin."]}, "run_times": {"this_property": ["HSE06 single point with band energies (10 atoms, 100 k-points, bands at 11 k-points, spin-polarised): 84 s on 16 vCPUs (AMD EPYC)."]}}